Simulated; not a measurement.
{"formula": "C16H12BrN", "space_group": "C2", "property": "orbital make-up of the electronic states", "method": {"name": "r²SCAN+rVV10, with Löwdin's projections of the states", "program": "our DFT code", "known_error": "In our tests on 61 crystals, our DFT code and VASP agreed within 0.05 eV on a centre and 1 point on a share nine times in ten, but another choice of orbitals often changes a share by 10 to 60% of itself, and typically moves a centre by 0.1 eV, or by 0.3 for an early metal's d and 0.7 for a metal's p."}, "notes": ["Our DFT code projects the states on free atoms' orbitals, made orthogonal by Löwdin's method, and our own script averages over energy, so counts and shares are approximate.", "A shell's centre is the mean energy of the middle 80% of its filled states, over all its element's atoms, and its marks are the means around their 10% and 90% points. Its count includes its share of the bonds, so a formally empty shell has one too.", "What a shell has below the lowest energy that is counted, as in the 2s bands of N, O and F, is left out, so its count can be short.", "Energies are from the valence-band top, and states are counted down to −12 eV. A shell may have gaps between its marks, so its centre is a mean and needn't be a level. Weight in a distant band can pull a mark far out, and the centre too.", "The shares of the highest filled and the lowest empty state are means over any states that are degenerate with them. Those within 0.3 eV can differ, since a flatter band nearby can outweigh that state.", "The rest of the states lies in shells that aren't named, such as most elements' outer s, or in no orbital, as between the atoms.", "These states are calculated without spin–orbit coupling, which would split Br 4p.", "The remaining notes are on the crystal's structure and ground state.", "In a crystal of molecules, the gap in r²SCAN+rVV10 was typically 35 to 45% narrower than by G₀W₀ in our tests."], "values": {"filled_shells": {"C 2p": {"electrons_per_atom": 2.8, "centre_eV": -4.44, "lower_mark_eV": -9.3, "upper_mark_eV": -0.7}, "H 1s": {"electrons_per_atom": 0.7, "centre_eV": -5.58, "lower_mark_eV": -9.8, "upper_mark_eV": -2.8}, "N 2p": {"electrons_per_atom": 3.5, "centre_eV": -3.02, "lower_mark_eV": -4.4, "upper_mark_eV": -1.6}, "Br 4p": {"electrons_per_atom": 5.0, "centre_eV": -2.07, "lower_mark_eV": -5.2, "upper_mark_eV": -0.4}}, "shares_within_0.3_eV_of_the_valence_band_top_percent": {"C 2p": 81, "Br 4p": 14, "N 2p": 3, "H 1s": 1, "the rest": 1}, "shares_within_0.3_eV_of_the_conduction_band_bottom_percent": {"C 2p": 85, "N 2p": 4, "H 1s": 2, "Br 4p": 1, "the rest": 8}, "shares_of_the_highest_filled_state_percent": {"C 2p": 87, "Br 4p": 6, "N 2p": 4, "H 1s": 1, "the rest": 1}, "shares_of_the_lowest_empty_state_percent": {"C 2p": 85, "N 2p": 5, "H 1s": 1, "the rest": 8}}, "structure": {"cell": {"a": 17.552, "b": 6.616, "c": 10.79, "beta": 99.97}, "sites": [["C", "4c", 0.0056, 0, 0.2526], ["C", "4c", 0.0075, 0.345, 0.8182], ["C", "4c", 0.0227, 0.1523, 0.1729], ["C", "4c", 0.0412, 0.0398, 0.6585], ["C", "4c", 0.0548, 0.3846, 0.7306], ["C", "4c", 0.0719, 0.2328, 0.6495], ["C", "4c", 0.1094, 0.4825, 0.5028], ["C", "4c", 0.122, 0.2844, 0.5553], ["C", "4c", 0.152, 0.1293, 0.4727], ["C", "4c", 0.1744, 0.6274, 0.1047], ["C", "4c", 0.1884, 0.426, 0.0803], ["C", "4c", 0.2071, 0.7197, 0.2165], ["C", "4c", 0.2094, 0.2176, 0.5758], ["C", "4c", 0.2288, 0.9073, 0.7155], ["C", "4c", 0.237, 0.3172, 0.172], ["C", "4c", 0.2434, 0.1101, 0.6924], ["H", "4c", 0.0061, 0.4652, 0.1208], ["H", "4c", 0.0303, 0.8503, 0.2486], ["H", "4c", 0.0597, 0.1214, 0.1047], ["H", "4c", 0.0518, 0.9206, 0.5947], ["H", "4c", 0.0777, 0.5359, 0.7238], ["H", "4c", 0.132, 0.9759, 0.4806], ["H", "4c", 0.1547, 0.1773, 0.3777], ["H", "4c", 0.1621, 0.3557, -0.0075], ["H", "4c", 0.1911, 0.8189, 0.6458], ["H", "4c", 0.1937, 0.8759, 0.2341], ["H", "4c", 0.2463, 0.3346, 0.5481], ["H", "4c", 0.2491, 0.1602, 0.154], ["N", "4c", 0.0999, 0.6438, 0.4616], ["Br", "4c", 0.1082, 0.7832, 0.9828]], "relaxed_in": "r²SCAN+rVV10", "starting_structure": "a measured one from the Crystallography Open Database"}, "ground_state": {"method": "r²SCAN+rVV10", "program": "our DFT code", "energy_above_hull_meV_per_atom": 270, "magnetic_order": "none"}, "run_times": {"this_property": ["Our DFT code, r²SCAN+rVV10 single point with density of states (60 atoms, 48 k-points, 486-point k-mesh for the density of states): 4.0 min on 16 vCPUs (AMD EPYC)."]}}